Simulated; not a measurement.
{"formula": "InGa7N8", "space_group": "Cm", "property": "electric field gradients and quadrupole couplings", "method": {"name": "r²SCAN", "program": "dft", "known_error": "In our tests on 74 crystals, 83 quadrupole couplings of various elements lay typically 10% from the measured ones, and within 25% four times in five, though small ones can be far off."}, "notes": ["The gradients are for atoms at rest. Vzz is the tensor's principal value of largest size. A coupling is the size of eQVzz/h, for the isotope's tabulated quadrupole moment Q (Stone, IAEA, INDC(NDS)-0833, 2021). A site's number counts its element's sites in the structure's order.", "Spin–orbit coupling is left out, which can move the gradients at and beside In. In our tests it moved some heavy elements' by next to nothing, and Bi's in Bi₂Se₃ by over half.", "The remaining notes are on the crystal's structure and ground state.", "The gap in r²SCAN is typically 20 to 30% too narrow, by our tests."], "caution": "Some of these results are doubtful; see the notes after them.", "structure": {"cell": {"a": 10.509, "b": 6.455, "c": 7.669, "beta": 133.15}, "sites": [["In", "2a", 0, 0, 0], ["Ga", "2a", 0.0865, 0, 0.6668], ["Ga", "2a", 0.501, 0, 0.0054], ["Ga", "2a", 0.578, 0, 0.6665], ["Ga", "4b", 0.2498, 0.2524, 0.5026], ["Ga", "4b", 0.3363, 0.2496, 0.1729], ["N", "2a", 0.2018, 0, 0.0009], ["N", "2a", 0.2747, 0, 0.6686], ["N", "2a", 0.69, 0, 0.0039], ["N", "2a", 0.7544, 0, 0.6489], ["N", "4b", 0.0246, 0.2636, 0.1807], ["N", "4b", 0.4376, 0.2522, 0.5038]], "relaxed_in": "r²SCAN", "starting_structure": "an ordered model of a disordered alloy, made by putting other elements into a structure from the Materials Project or the Crystallography Open Database and relaxing it with the learned potential PET-OMat"}, "values": {"sites": {"In": {"Vzz_1e21_V_per_m2": 1.51, "asymmetry": 0.34, "isotope": "115In", "quadrupole_coupling_size_MHz": 28.1, "highest_NQR_line_MHz": 4.64}, "Ga1": {"Vzz_1e21_V_per_m2": -1.13, "asymmetry": 0.71, "Vzz_axis": "at 46° to its shortest bond (to N)", "isotope": "69Ga", "quadrupole_coupling_size_MHz": 4.68, "highest_NQR_line_MHz": 2.53}, "Ga2": {"Vzz_1e21_V_per_m2": 2.63, "asymmetry": 0.37, "Vzz_axis": "at 86° to its shortest bond (to N)", "isotope": "69Ga", "quadrupole_coupling_size_MHz": 10.9, "highest_NQR_line_MHz": 5.57}, "Ga3": {"Vzz_1e21_V_per_m2": 0.7, "asymmetry": 0.47, "Vzz_axis": "at 58° to its shortest bond (to N)", "isotope": "69Ga", "quadrupole_coupling_size_MHz": 2.89, "highest_NQR_line_MHz": 1.49}, "Ga4": {"Vzz_1e21_V_per_m2": 2.09, "asymmetry": 0.74, "Vzz_axis": "at 90° to its shortest bond (to N)", "isotope": "69Ga", "quadrupole_coupling_size_MHz": 8.62, "highest_NQR_line_MHz": 4.69}, "Ga5": {"Vzz_1e21_V_per_m2": 1.48, "asymmetry": 0.87, "Vzz_axis": "at 69° to its shortest bond (to N)", "isotope": "69Ga", "quadrupole_coupling_size_MHz": 6.13, "highest_NQR_line_MHz": 3.43}, "N1": {"Vzz_1e21_V_per_m2": -0.84, "asymmetry": 0.21, "isotope": "14N", "quadrupole_coupling_size_MHz": 0.413, "highest_NQR_line_MHz": 0.331}, "N2": {"Vzz_1e21_V_per_m2": -0.51, "asymmetry": 0.4, "isotope": "14N", "quadrupole_coupling_size_MHz": 0.25, "highest_NQR_line_MHz": 0.213}, "N3": {"Vzz_1e21_V_per_m2": 0.23, "asymmetry": 0.76, "isotope": "14N", "quadrupole_coupling_size_MHz": 0.112, "highest_NQR_line_MHz": 0.105}, "N4": {"Vzz_1e21_V_per_m2": -1.06, "asymmetry": 0.36, "isotope": "14N", "quadrupole_coupling_size_MHz": 0.524, "highest_NQR_line_MHz": 0.44}, "N5": {"Vzz_1e21_V_per_m2": -1.0, "asymmetry": 0.62, "isotope": "14N", "quadrupole_coupling_size_MHz": 0.496, "highest_NQR_line_MHz": 0.449}, "N6": {"Vzz_1e21_V_per_m2": -0.33, "asymmetry": 0.82, "isotope": "14N", "quadrupole_coupling_size_MHz": 0.164, "highest_NQR_line_MHz": 0.156}}}, "ground_state": {"method": "r²SCAN", "program": "dft", "energy_above_hull_meV_per_atom": 30, "magnetic_order": "none"}, "notes_on_the_results": {"notes": ["By Löwdin's projections, Ga2's p orbital along the axis of Vzz holds 0.46 electrons, and the two across it 0.48 each on average; Ga4's p orbital along the axis of Vzz holds 0.47 electrons, and the two across it 0.48 each on average; Ga5's p orbital along the axis of Vzz holds 0.47 electrons, and the two across it 0.47 each on average. These counts move charge from anions to cations, so they compare only between sites with like neighbours, and to about 0.03 electron. In our tests an imbalance of under 0.2 electron followed the gradient poorly.", "Where the asymmetry is near 1, Vzz's sign and axis say little."]}, "run_times": {"this_property": ["r²SCAN single point with electric field gradients (16 atoms, 192 k-points): 27 s on 4 vCPUs (AMD EPYC).", "r²SCAN single point (16 atoms, 192 k-points): 36 s on 4 vCPUs (AMD EPYC).", "Together these used 4.2 vCPU-minutes."]}}